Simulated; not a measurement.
{"film": "hydrogenated amorphous carbon (a-C:H) with 36% H", "guest": "Ca", "method": "Plane-wave PAW DFT in our DFT code, at Γ, in fixed periodic cells with one added atom of the guest. Many starts were proposed by a learned potential, and r²SCAN found every structure here, with a cutoff of 330 eV, coarse grids and a held total spin. Energies are single points at those structures, with a free spin and the program's search for lower electronic states, in r²SCAN, r²SCAN+rVV10 and PBEsol at 570 eV, and in HSE06 and DD-PBE0 at 510 eV. (The cutoffs are smooth, and the program's warnings quote their upper ends, 10% higher.) Another method may prefer another site, spin or path than r²SCAN's. DD-PBE0 is PBE0 with 1/ε∞ of exact exchange, here 0.27. A full shell with a wide gap was tested for a magnetic state only in r²SCAN. There is no spin–orbit coupling, and no thermal or zero-point term. A cell's highest filled and lowest empty Kohn–Sham levels are given where they lie at the guest, shifted for its images, which can put them outside the gap.", "cells": "The film is modelled by 5 periodic cells, with no surface, which were chosen from 12 for a low energy and a wide gap. Each was built from chosen groups, with no dangling bond, by Wooten, Winer and Weaire's bond switching on our own rough springs, at a chosen 1.75 g/cm³, so its chemistry is assumed, and a deposited film has more defects. The learned potential PET-MAD-S 1.6 then relaxed each, with or without a brief anneal, and kept whichever of 20 or more local disturbances lowered it, and r²SCAN+rVV10 relaxed it to zero stress. This record uses 2 of them.", "check_against_measurements": "We found no measured energy of solution or charge level to check these against. Ten ions' bonds in silica, two silicate glasses and As₂Se₃ were a mean of 3.7% from those in X-ray absorption, and mostly too long, which missed our mark of 3%. The measured ions have compensating charges nearby, which these lack, and six are in a glass of another composition.", "known_errors": "Cells scatter by a median 0.14 eV, and in 10 trials another seed's first search moved the stablest energy by a mean of 0.15 eV (each about 6% of a typical one), and at worst by 0.65 eV. In cells four times as large, 9 energies at charge +1 moved by a mean of 0.02 eV (about 1%), 16 at +2 by 0.10 eV (2%), and 10 at higher charges by 0.25 eV (5%), and at worst by 0.53 eV. About a tenth of charged sites have a potential that is centred away from the guest, and can be further off. VASP's r²SCAN, at the same structures, differed from 21 energies of solution by a mean of 0.04 eV (1.5%). A search twice as hard found a site over 0.1 eV lower for 16 of 81 charges, and ended that much higher for 3. Real films have rarer and deeper sites, and other defects, than a few small cells do, and their density may differ.", "film_alone": {"atoms_in_a_cell": {"C": 96, "H": 54}, "density_g_per_cm3": 1.75, "r²SCAN_permittivity_at_Γ_as_a_median_of_three_cells": {"static": 3.82, "optical": 3.73}, "gap_at_Γ_eV": {"r²SCAN": 2.42, "r²SCAN+rVV10": 2.41, "PBEsol": 2.22, "HSE06": 3.15, "DD-PBE0": 4.03}}, "definitions": "An energy of solution is that of moving one atom from its own crystal (fcc Ca, relaxed in each semilocal method on a dense mesh), or from the vacuum, to the lowest site found in a cell. Any electrons go to or from the middle of that method's gap. A real contact sets another Fermi level, and each eV higher adds the charge × 1 eV, so a negative energy needn't mean that the metal dissolves. A charge is the whole cell's, and needn't be the guest's oxidation state. Its images are corrected by Kumagai and Oba's scheme. Charges from 0 to +2 were tried. A learned potential relaxed over 100 starts in a cell, in its voids and its bonds, and at each charge r²SCAN relaxed the lowest few and some others. The guest replaces no atom, so a slow reaction with the film could end lower. A charge has values only if r²SCAN leaves no loose electron, hole or spin in the film in at least half of the cells, though the film's own bonds may take up or give a pair of electrons. A level under 0 or over the gap lies in a band. Two of the film's atoms count as bonded up to 0.33 Å over their covalent radii's sum, unless both are Si, Ge, B or P and they share two or more N, O or C neighbours. A bond is listed as broken or made only if their distance also changes by over 0.5 Å, and a metal's contacts with metals, Si or Ge aren't listed.", "stablest_charge_at_mid-gap": {"r²SCAN": "0", "r²SCAN+rVV10": "0", "PBEsol": "0", "HSE06": "0", "DD-PBE0": "0"}, "its_mean_energy_of_solution_eV": {"from_its_crystal": {"r²SCAN": 0.12, "r²SCAN+rVV10": -0.07, "PBEsol": 0.14}, "from_the_free_atom": {"r²SCAN": -1.98, "r²SCAN+rVV10": -2.31, "PBEsol": -1.97, "HSE06": -1.21, "DD-PBE0": -1.2}}, "mean_charge_levels_over_the_valence_edge_eV": {"r²SCAN": {"+2/+1": 0.01, "+1/0": 1.0}, "r²SCAN+rVV10": {"+2/+1": 0.01, "+1/0": 1.01}, "PBEsol": {"+2/+1": -0.03, "+1/0": 0.94}, "HSE06": {"+2/+1": 0.43, "+1/0": 1.5}, "DD-PBE0": {"+2/+1": 0.86, "+1/0": 1.97}}, "methods_agree_on": {"the_stablest_charge": true, "the_sign_from_its_crystal": false, "the_sign_from_the_free_atom": true}, "by_charge": {"0": {"mean_from_its_crystal_eV": {"r²SCAN": 0.12, "r²SCAN+rVV10": -0.07, "PBEsol": 0.14}, "mean_from_the_free_atom_eV": {"r²SCAN": -1.98, "r²SCAN+rVV10": -2.31, "PBEsol": -1.97, "HSE06": -1.21, "DD-PBE0": -1.2}, "r²SCAN_lowest_sites": {"cell 1": {"from_its_crystal_eV": -0.02, "film's_bonds_changed": {"broken": {"C–C": 1}}, "neighbours_Å": "H 2.31, H 2.34, C 2.37, C 2.54, C 2.59, C 2.61", "guest's_Bader_charge_e": 1.47, "cell's_moment_μB": 0, "highest_filled_level": {"over_the_film's_valence_edge_eV": 0.56, "share_on_the_guest": 0.06}, "atoms_within_3.6_Å_of_the_guest_xyz": "H -2.10 0.43 0.88; H 1.34 1.78 0.70; C -0.98 1.00 -1.92; C 2.14 1.04 0.59; C 0.89 -0.07 2.38; C 2.04 0.05 1.59; C -0.36 -2.01 1.64; H 2.27 -1.35 -0.40; H 0.29 0.77 2.70; C -0.51 2.31 -1.55; C -2.35 -0.40 1.54; C 0.25 -2.77 0.72; H -2.06 0.87 -1.84; C -1.72 -1.56 1.76; H -0.61 0.62 -2.86; H -0.24 -3.14 -0.17; C 0.59 -1.49 2.76; C -1.09 3.12 -0.63; C 2.70 -2.03 0.35; H -2.00 2.77 -0.13; H 1.47 2.07 -2.30; H 3.00 1.33 -1.37; C 2.87 -1.24 1.73; C 3.20 1.59 -0.33; C 1.69 -3.00 1.04"}, "cell 2": {"film's_bonds_changed": {"broken": {"C–H": 1}, "made": {"C–H": 1}}, "neighbours_Å": "H 2.19, H 2.33, C 2.42, C 2.50, C 2.51, C 2.52, C 2.54, C 2.61, C 2.90", "guest's_Bader_charge_e": 1.41, "cell's_moment_μB": 0.0, "guest's_Hirshfeld_moment_μB": 0.02, "atoms_within_3.6_Å_of_the_guest_xyz": "H -1.77 -1.25 -0.29; H -0.78 2.20 0.04; C 1.39 1.41 -1.39; C 1.73 1.81 -0.02; C 1.94 0.08 -1.59; C 2.37 0.65 0.56; C 2.49 -0.35 -0.38; C 0.46 -2.32 -1.10; C 0.21 1.60 -2.19; C 0.61 -2.74 0.36; C -0.73 -2.53 1.15; H -1.21 1.43 2.19; C -0.63 -1.62 2.33; C -1.90 -2.23 0.20; H -2.83 -0.12 1.09; C 0.53 -1.10 2.80; C 1.85 -1.21 2.22; C 1.95 -2.23 1.05; C 1.62 -0.81 -2.60; C 2.48 0.29 1.99; C 1.32 2.93 0.73; C -0.83 3.16 -0.47; C -0.68 -2.74 -1.79; C 2.90 -1.71 -0.06; C 0.08 0.82 -3.34; C -0.81 2.72 -2.01; C 1.75 1.40 2.73; C 1.64 -2.35 -2.07"}}}, "+1": {"mean_from_its_crystal_eV": {"r²SCAN": 0.33, "r²SCAN+rVV10": 0.13, "PBEsol": 0.31}, "mean_from_the_free_atom_eV": {"r²SCAN": -1.78, "r²SCAN+rVV10": -2.11, "PBEsol": -1.8, "HSE06": -1.13, "DD-PBE0": -1.15}, "r²SCAN_lowest_sites": {"cell 1": {"from_its_crystal_eV": 0.58, "charge_correction_in_that_eV": 0.55, "film's_bonds_changed": {"broken": {"C–H": 1}, "made": {"C–H": 1}}, "neighbours_Å": "H 2.21, H 2.37, C 2.40, C 2.43, C 2.46, C 2.49, C 2.67, C 2.67, C 2.79, C 2.80", "guest's_Bader_charge_e": 1.45, "cell's_moment_μB": 1.0, "guest's_Hirshfeld_moment_μB": 0.08, "highest_filled_level": {"over_the_film's_valence_edge_eV": 0.57, "share_on_the_guest": 0.08}, "atoms_within_3.6_Å_of_the_guest_xyz": "H -1.95 -0.95 -0.42; H -0.29 -0.61 -2.27; C 1.26 0.36 2.01; C 0.57 -1.24 -2.01; C 2.20 -0.15 1.09; C 0.66 1.62 1.77; C 0.99 2.43 0.51; C -0.25 2.63 -0.39; C 2.07 1.84 -0.34; C 0.02 -2.80 0.06; C -1.08 -2.47 0.82; C -2.30 -1.67 0.34; C 2.77 0.79 0.14; H -2.47 0.15 1.59; H -0.04 2.57 -1.46; H 0.89 -0.26 2.82; C 2.55 -1.42 0.62; C 0.32 -2.61 -1.44; C 1.74 -1.10 -2.68; C -2.96 -0.83 1.48; H 1.43 0.86 -3.09; C -1.37 3.31 -0.07"}, "cell 2": {"from_its_crystal_eV": 0.07, "charge_correction_in_that_eV": 0.53, "film's_bonds_changed": {"broken": {"C–H": 1}, "made": {"C–H": 1}}, "neighbours_Å": "H 2.17, H 2.35, C 2.45, C 2.53, C 2.54, C 2.54, C 2.57, C 2.62, C 2.78, C 2.86, C 3.12", "guest's_Bader_charge_e": 1.46, "cell's_moment_μB": 1.0, "guest's_Hirshfeld_moment_μB": 0.04, "atoms_within_3.6_Å_of_the_guest_xyz": "H -1.76 -1.22 -0.31; H -0.72 2.24 0.04; C 1.40 1.45 -1.40; C 1.73 1.84 -0.02; C 1.97 0.13 -1.60; C 2.38 0.69 0.55; C 2.52 -0.30 -0.39; C 0.48 -2.32 -1.12; C 0.25 1.65 -2.21; C 0.63 -2.69 0.35; C -0.70 -2.48 1.15; C -0.60 -1.56 2.32; C -1.87 -2.19 0.19; H -1.19 1.49 2.17; H -2.80 -0.08 1.08; C 0.55 -1.04 2.79; C 1.98 -2.17 1.04; C 1.88 -1.15 2.21; C 1.64 -0.77 -2.60; C 2.51 0.34 1.99; C -0.64 -2.73 -1.79; C -0.78 3.21 -0.47; C 2.92 -1.66 -0.07; C 1.37 3.00 0.71; C 0.12 0.87 -3.37; C -0.77 2.77 -2.01; C 1.66 -2.30 -2.08; C 1.77 1.45 2.72"}}}, "+2": {"mean_from_its_crystal_eV": {"r²SCAN": 1.53, "r²SCAN+rVV10": 1.32, "PBEsol": 1.45}, "mean_from_the_free_atom_eV": {"r²SCAN": -0.58, "r²SCAN+rVV10": -0.92, "PBEsol": -0.66, "HSE06": 0.02, "DD-PBE0": 0.0}, "r²SCAN_lowest_sites": {"cell 1": {"from_its_crystal_eV": 1.63, "charge_correction_in_that_eV": 1.93, "film's_bonds_changed": {"broken": {"C–H": 1}, "made": {"C–H": 1}}, "neighbours_Å": "H 2.15, H 2.32, C 2.38, C 2.50, C 2.54, C 2.59, C 2.62, C 2.72, C 2.82, C 2.83", "guest's_Bader_charge_e": 1.51, "cell's_moment_μB": 0, "lowest_empty_level": {"over_the_film's_valence_edge_eV": -0.17, "share_on_the_guest": 0.08}, "atoms_within_3.6_Å_of_the_guest_xyz": "H -1.89 -0.98 -0.30; H -0.22 -0.67 -2.21; C 0.65 -1.27 -1.90; C 1.30 0.35 2.11; C 2.25 -0.18 1.16; C -0.18 2.58 -0.22; C 0.79 1.60 1.92; C 1.09 2.40 0.65; H 0.04 2.51 -1.29; C 0.09 -2.81 0.20; C 2.16 1.82 -0.21; C -2.22 -1.69 0.48; C -1.00 -2.49 0.96; H -2.40 0.14 1.71; C 2.85 0.77 0.25; C 0.40 -2.64 -1.30; C 2.67 -1.44 0.79; H 1.00 -0.24 2.97; C 1.82 -1.13 -2.55; C -2.88 -0.85 1.62; H 1.51 0.83 -2.96; C -1.29 3.29 0.08"}, "cell 2": {"from_its_crystal_eV": 1.42, "charge_correction_in_that_eV": 1.94, "film's_bonds_changed": {"broken": {"C–H": 1}, "made": {"C–H": 1}}, "neighbours_Å": "H 2.13, H 2.36, C 2.52, C 2.58, C 2.58, C 2.63, C 2.64, C 2.65, C 2.75, C 2.76, C 2.78", "guest's_Bader_charge_e": 1.51, "cell's_moment_μB": 0, "atoms_within_3.6_Å_of_the_guest_xyz": "H -1.72 -1.19 -0.40; H -0.67 2.26 -0.04; C 1.44 1.46 -1.47; C 2.43 0.71 0.50; C 1.78 1.87 -0.08; C 0.53 -2.28 -1.19; C 2.03 0.18 -1.67; C 2.60 -0.25 -0.45; C -0.64 -2.45 1.08; C 0.70 -2.65 0.28; C -0.54 -1.53 2.26; H -1.13 1.51 2.10; C -1.81 -2.16 0.12; C 0.33 1.70 -2.28; H -2.74 -0.04 1.01; C 0.62 -1.01 2.72; C 1.94 -1.13 2.15; C 2.05 -2.13 0.96; C 1.70 -0.73 -2.65; C 2.57 0.37 1.93; C -0.58 -2.70 -1.85; C -0.72 3.24 -0.54; C 1.40 3.00 0.62; C 2.99 -1.62 -0.14; C 1.84 1.48 2.65; C 1.72 -2.25 -2.15; C -0.70 2.81 -2.08; C 0.19 0.91 -3.46"}}}}, "doubts": ["Some of these results are doubtful; see the notes after them."], "notes_on_the_results": {"doubts": ["No lower charge than the stablest was tried.", "At charge 0 in cell 1, a site that was lower only by the film's own settling was passed over.", "At charge 0 in cell 2, in r²SCAN, r²SCAN+rVV10, PBEsol, HSE06 and DD-PBE0, an electron lies in the film, away from the guest.", "At charge 0 in cell 2, the state in r²SCAN, r²SCAN+rVV10, HSE06 and DD-PBE0 has opposite spins on different atoms, but the structure was found without spin.", "At charge 0 in cell 2, the film ends 0.69 eV lower in r²SCAN once the guest is taken out again, and that gain isn't counted.", "At charge +1 in cell 1, the film ends 1.11 eV lower in r²SCAN once the guest is taken out again, and that gain isn't counted.", "At charge +1 in cell 2, in r²SCAN, r²SCAN+rVV10, PBEsol, HSE06 and DD-PBE0, much of the spin lies in the film, away from the guest.", "At charge +1 in cell 2, the film ends 0.69 eV lower in r²SCAN once the guest is taken out again, and that gain isn't counted.", "At charge +2 in cell 1, the film ends 1.11 eV lower in r²SCAN once the guest is taken out again, and that gain isn't counted.", "At charge +2 in cell 2, the film ends 0.69 eV lower in r²SCAN once the guest is taken out again, and that gain isn't counted."]}, "run_times": ["the guest's starting places, by geometry alone, 2 runs: 25 to 28 s each on 4 vCPUs (Intel Xeon).", "relaxations with a learned potential, and not DFT, 12 runs (151 atoms): 8 to 38 s each on one shared H100.", "relaxations at each charge, in r²SCAN at the searches' cutoff, in our DFT code, 2 runs (151 atoms): 2,093 to 2,909 s each on 8 vCPUs (Intel Xeon).", "single points in r²SCAN, then r²SCAN+rVV10, then PBEsol, with the search for lower states, in our DFT code, 8 runs (150 to 151 atoms): 64 to 340 s each on 8 vCPUs (AMD EPYC, AMD EPYC 9755, Intel Xeon).", "single points in HSE06, then DD-PBE0, with the search for lower states, in our DFT code, 2 runs (150 atoms): 14 s each on one H200.", "relaxations at each charge, in r²SCAN at the searches' cutoff, in our DFT code, 2 runs (151 atoms): 65 to 68 s each on 4 vCPUs (AMD EPYC).", "relaxations of the film with the guest taken out, in r²SCAN at the searches' cutoff, in our DFT code, 9 runs (150 atoms): 54 to 212 s each on 4 vCPUs (AMD EPYC, AMD EPYC 9755).", "single points in r²SCAN, with the search for lower states, in our DFT code, 8 runs (150 atoms): 51 to 235 s each on 8 vCPUs (AMD EPYC, AMD EPYC 9755).", "single points in HSE06, then DD-PBE0, with the search for lower states, in our DFT code, 6 runs (151 atoms): 14 to 47 s each on one H100.", "the free atom in r²SCAN, in our DFT code (1 atoms): 54 s on 8 vCPUs (AMD EPYC).", "the free atom in r²SCAN+rVV10, in our DFT code (1 atoms): 56 s on 8 vCPUs (AMD EPYC).", "the free atom in PBEsol, in our DFT code (1 atoms): 7 s on 8 vCPUs (AMD EPYC).", "the free atom in HSE06, in our DFT code (1 atoms): 33 s on 8 vCPUs (AMD EPYC).", "the free atom in DD-PBE0, in our DFT code (1 atoms): 41 s on 8 vCPUs (AMD EPYC).", "the guest's own crystal, relaxed in r²SCAN, in our DFT code (1 atoms): 35 s on 8 vCPUs (AMD EPYC).", "the guest's own crystal, relaxed in r²SCAN+rVV10, in our DFT code (1 atoms): 47 s on 8 vCPUs (AMD EPYC).", "the guest's own crystal, relaxed in PBEsol, in our DFT code (1 atoms): 14 s on 8 vCPUs (AMD EPYC)."]}